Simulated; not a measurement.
{"formula": "TiPt6In", "space_group": "P4/mmm", "property": "Bader charges", "method": {"name": "r²SCAN, with Bader's analysis of the density", "program": "our DFT code", "known_error": "In our tests on over 100 crystals, our DFT code's and VASP's mean charges of an element differed by 0.01 e in the median, and by about 0.3 e at most, in perchlorates, where our DFT code's match a calculation with all the electrons."}, "notes": ["A Bader charge is not an oxidation state: in a salt it's usually smaller, and in an alloy it also counts how the atoms share the space.", "Our own script averages the atoms' charges, and gives any maximum of the density on a bond between two like atoms of a non-metal or metalloid to those atoms.", "Electrons between the atoms, as in an electride, count as an atom's unless the density has a maximum there.", "The values leave out spin–orbit coupling."], "values": {"mean_charges_e": {"Ti": 1.71, "Pt": -0.47, "In": 1.1}, "mean_basin_volumes_Å3": {"Ti": 8.7, "Pt": 17.2, "In": 13.0}}, "structure": {"cell": {"a": 3.963, "c": 7.945}, "sites": [["Ti", "1a", 0, 0, 0], ["Pt", "1c", 0.5, 0.5, 0], ["Pt", "1d", 0.5, 0.5, 0.5], ["Pt", "4i", 0, 0.5, 0.2377], ["In", "1b", 0, 0, 0.5]], "relaxed_in": "r²SCAN", "starting_structure": "a calculated one from the Alexandria database"}, "ground_state": {"method": "r²SCAN", "program": "our DFT code", "energy_above_hull_meV_per_atom": 0, "magnetic_order": "none"}, "run_times": {"this_property": ["Our DFT code, r²SCAN single point with Bader charges (8 atoms, 810 k-points): 20 s on 4 vCPUs (AMD EPYC)."]}}